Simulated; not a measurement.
{"formula": "K4(O2)F6", "space_group": "P-1", "property": "refractive index and optical absorption", "method": {"name": "r²SCAN by independent particles, moved to HSE06's gap, without excitons, local fields, phonons or spin–orbit coupling", "program": "dft", "known_error": "In our tests on 54 crystals with direct gaps over 1.2 eV, it missed the refractive index measured below the gap by 3% on average, while Abbe numbers were about a quarter too high, and absorption near the edge was often only half the measured."}, "notes": ["The onsets share the error of HSE06's gap. In our tests on 150 semiconductors to which it gave 1 to 4 eV, HSE06 missed the measured gap by 0.3 eV on average, and was up to about 1 eV too narrow in ionic ones.", "Coordinates of k are in the reciprocal axes of the conventional cell."], "caution": "Some of these results are doubtful; see the notes after them.", "structure": {"cell": {"a": 5.297, "b": 6.518, "c": 8.037, "alpha": 65.9, "beta": 90.21, "gamma": 68.06}, "sites": [["K", "2i", 0.0512, 0.415, 0.2566], ["K", "2i", 0.3309, 0.8699, 0.9187], ["O", "2i", 0.474, 0.5788, 0.4278], ["F", "2i", 0.1396, 0.1842, 0.0537], ["F", "2i", 0.2554, 0.2698, 0.6138], ["F", "2i", 0.4597, 0.5538, 0.7652]], "relaxed_in": "r²SCAN", "starting_structure": "a calculated one from the Alexandria database"}, "values": {"refractive_index_at_long_wavelengths": 1.85, "electronic_permittivity": 3.44, "refractive_index_at_589_nm": 2.15, "refractive_index_at_589_nm_by_polarisation": {"at 57° from a": 1.25, "at 27° from c": 2.26, "at 39° from a": 2.68}, "birefringence_at_long_wavelengths": 0.649, "birefringence_at_589_nm": 1.426, "abbe_number": null, "onset_of_direct_absorption_at_1_per_μm_eV": 1.47, "onset_above_band_gap_eV": 0.05, "onset_of_direct_absorption_at_10_per_μm_eV": 1.57, "direct_absorption_at_589_nm_per_μm": 1.2, "efficiency_of_an_ideal_solar_cell_0.5_μm_thick_by_direct_absorption_percent": 25.2}, "ground_state": {"method": "r²SCAN", "program": "dft", "energy_above_hull_meV_per_atom": 72, "magnetic_order": "none"}, "notes_on_the_results": {"notes": ["Every transition is moved up by 0.98 eV, which makes the least direct gap 1.47 eV, as in HSE06. The band gap in HSE06 is 1.42 eV, and without phonons nothing is absorbed between the two.", "The transition across r²SCAN's least direct gap, at the zone-boundary point k = (0.5, 0, 0), is forbidden or nearly so: its Kane energy 2|p|²/m is under 0.01 eV. No transition at that point up to 3.0 eV higher has a mean Kane energy of 1 eV.", "The polarisations' onsets lie close together: their spread, from where one reaches 1 per μm to where all do, is 0.04 eV.", "Up to 8 eV, the mean ε₂, smoothed by 0.1 eV, has peaks of 2.6 at 1.6 eV, 5.8 at 2.6 eV and 9.1 at 3.1 eV.", "Light of 589 nm lies above the direct gap, so the index there is the real part of a complex one, which we haven't tested and which can change fast with the wavelength. The mean index rises by 0.7593 from 656 to 486 nm, for an Abbe number of 1.5, which doesn't count, since the crystal absorbs at or near those wavelengths.", "Sunlight (AM1.5G) offers 32.1 mA/cm² above the band gap of 1.42 eV, of which a film 500 nm thick on a mirror, with no reflection at its front, absorbs 24.5 by direct transitions. With only the radiative loss of a perfect absorber with that gap, a film's efficiency would be 25.2%. That is as uncertain as the absorption near the edge.", "The shift exceeds the gap that it corrects, so the strength of the absorption near the edge is uncertain. Local fields, which are strong in a molecule or a molecular ion, would lower the index most along its bonds, and can halve the birefringence.", "The remaining notes are on the crystal's structure and ground state.", "In r²SCAN, a gap as narrow as this crystal's is often half the real one, or less."]}, "run_times": {"this_property": ["HSE06 single point with band energies (12 atoms, 60 k-points, bands at 6 k-points): 9 s on 16 vCPUs (AMD EPYC).", "r²SCAN single point with independent-particle optics (12 atoms, 160 k-points, 80-point k-mesh for the optics, 91 bands, k·p interpolation between the k-points): 30 s on 16 vCPUs (Intel Xeon).", "r²SCAN single point with independent-particle optics (12 atoms, 160 k-points, 1 k-point for the optics, 15 empty bands): 7 s on 16 vCPUs (AMD EPYC).", "Together these used 12 vCPU-minutes."]}}